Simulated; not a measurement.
{"formula": "Ca4Ni3Ga", "space_group": "Pmm2", "property": "plasma frequency and Fermi velocity", "method": {"name": "r²SCAN", "program": "The DFT code and BoltzTraP2 26.3.1", "known_error": "In our tests on 28 metals, its plasma frequencies missed the measured ones by 13% in the median and were mostly too high, most of all in the magnets Fe and FeSn, at 1.7 and 2.6 times the measured."}, "notes": ["BoltzTraP2 interpolated the bands from 1265 irreducible k-points. The sums over the Fermi surface are at 300 K, without spin–orbit coupling. The plasma frequency is Drude's, unscreened. All electrons are taken to have one mean free path λ, which isn't calculated. Correlations that make electrons heavier are left out."], "structure": {"cell": {"a": 4.115, "b": 4.313, "c": 10.38}, "sites": [["Ca", "1a", 0, 0, 0], ["Ca", "1b", 0, 0.5, 0.4935], ["Ca", "1c", 0.5, 0, 0.6971], ["Ca", "1d", 0.5, 0.5, 0.2204], ["Ni", "1a", 0, 0, 0.3116], ["Ni", "1b", 0, 0.5, 0.7989], ["Ni", "1c", 0.5, 0, 0.3999], ["Ga", "1d", 0.5, 0.5, 0.9045]], "relaxed_in": "r²SCAN", "starting_structure": "a calculated one from the Alexandria database"}, "values": {"plasma_frequency_eV": 3.14, "rms_fermi_velocity_1e5_m_per_s": 3.82, "resistivity_times_mean_free_path_1e-16_ohm_m2": 21.2, "lowest_plasma_frequency_eV": 1.38, "highest_plasma_frequency_eV": 4.08, "resistivity_times_mean_free_path_along_best_axis_1e-16_ohm_m2": 12.0, "resistivity_times_mean_free_path_along_worst_axis_1e-16_ohm_m2": 89.2}, "ground_state": {"method": "r²SCAN", "program": "dft", "energy_above_hull_meV_per_atom": 56, "magnetic_order": "none"}, "notes_on_the_results": {"notes": ["The plasma frequency is 4.08 eV along a, 3.30 along b and 1.38 along c, with a root mean square of 3.14. On their own k-mesh, these sums have 0.59 states per eV and atom at the Fermi level.", "The resistivity times λ is 12.0 × 10⁻¹⁶ Ω m² along a, 21.4 along b and 89.2 along c, with a harmonic mean of 21.2."]}, "run_times": {"this_property": ["r²SCAN single point with band energies (8 atoms, 252 k-points, bands at 82 k-points): 58 s on 4 vCPUs (Intel Xeon).", "r²SCAN single point with band energies, 6 runs (8 atoms, 252 k-points): from 11 s (bands at 210 k-points) to 63 s (bands at 1,265 k-points) on 16 vCPUs, summing to 2.6 min.", "BoltzTraP2, band interpolation and Boltzmann transport, 4 runs (8 atoms): from 3 s (5 bands, 82 irreducible k-points) to 9 s (6 bands, 1,265 irreducible k-points) on 4 vCPUs (AMD EPYC), summing to 21 s.", "Together these used 47 vCPU-minutes."]}}